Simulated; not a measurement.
{"formula": "BiCdS2Br", "space_group": "C2/m", "property": "point defect", "of": {"defect": "N on S's site", "site": ["S", "4i", 0.0812, 0, 0.7564]}, "method": {"name": "r²SCAN supercell at one k-point, searched from several starting structures in PBEsol, corrected for its size, and set against HSE06's band edges", "program": "VASP 6.6.1, with our DFT code for the band edges and the permittivity, and pydefect 0.10.1 for the correction", "known_error": "Twenty-four acceptors' levels were 0.26 eV from measured ones on average, and mostly too deep; formation energies were 0.5 eV off for Schottky and Frenkel pairs, nearly all in halides, and a like calculation of neutral oxygen vacancies was 0.8 eV off."}, "notes": ["Charges from +1 to −1 were calculated, in a supercell of 50 atoms whose images lie 9.7 Å apart. There, at one mean-value k-point, away from Γ, VASP relaxed nine defect structures with PBEsol, and then, with r²SCAN, the best at each charge that the defect held. A relaxation stops, often at its first step in the second functional, once it is predicted to gain under 4 meV more in the first or 8 meV in the second, and that gain is counted. One that runs out of steps may have up to 50 meV left. The size correction (after Kumagai and Oba) uses a static permittivity of 15 to 53 by axis. Of two sites it is on the one that is lowest at a charge of −1, by 0.47 eV in PBEsol. Its other charges were started only there, and on another site its levels may differ.", "Br₂ and N₂ are taken as no richer than at 1000 K and 1 bar, and all else is at 0 K.", "The remaining notes are on the crystal's structure and ground state.", "Without spin–orbit coupling, the gap in r²SCAN of a compound of Pb, Bi or Po can be far wider than the real one, as it is in PbTe and Bi₂Te₃.", "With spin–orbit coupling a gap in r²SCAN is usually too narrow, so it needn't be nearer the real one than the gap without."], "caution": "Some of these results are doubtful; see the notes after them.", "structure": {"cell": {"a": 13.073, "b": 4.03, "c": 9.656, "beta": 91.58}, "sites": [["Bi", "4i", 0.283, 0, 0.1941], ["Cd", "2a", 0, 0, 0], ["Cd", "2c", 0, 0, 0.5], ["S", "4i", 0.0812, 0, 0.7564], ["S", "4i", 0.3563, 0, 0.9464], ["Br", "4i", 0.3625, 0, 0.57]], "relaxed_in": "r²SCAN", "starting_structure": "a measured one from the Crystallography Open Database"}, "values": {"host_band_gap_eV": 2.58, "stable_charges": [0, -1], "further_charges_may_be_stable": true, "transition_levels": [{"charges": "0/-1", "above_valence_band_eV": 0.33, "below_conduction_band_eV": 2.25}], "formation_energy_with_fermi_level_at_valence_band_top_eV": {"0": 3.69, "-1": 4.02}, "formation_energy_with_fermi_level_in_mid_gap_eV": 2.73, "growth_for_these_energies": {"favours_the_defect": "most", "chemical_potentials_from_elements_at_0_K_eV": {"N": -1.03, "S": -0.78}, "in_equilibrium_with": ["elemental Bi", "N₂ gas at 1000 K and 1 bar", "solid CdS from the Materials Project", "solid CdBr₂ from the Materials Project"]}, "unpaired_electrons": {"0": 1, "-1": 0}}, "ground_state": {"method": "r²SCAN", "program": "our DFT code", "energy_above_hull_meV_per_atom": 0, "magnetic_order": "none"}, "notes_on_the_results": {"notes": ["Aligned by the mean electrostatic potential, HSE06's valence-band top lies 0.36 eV below r²SCAN's, and its conduction-band bottom 0.09 eV above r²SCAN's, whose gap is 2.13 eV with the supercell's settings. These values leave out spin–orbit coupling, which narrows the ground state's gap by 0.43 eV. Unless it is said below, a deep level stays put while those edges move, so its depth changes by that edge's shift.", "At a charge of −1, it has 2 Cd at 2.24 to 2.28 Å and 2 Bi at 2.26 Å, where S had 2 Cd at 2.61 to 2.67 Å and 2 Bi at 2.72 Å, and lies 0.4 Å off the site, and one Cd atom has moved 0.8 Å towards the defect's site. At a charge of 0, with one unpaired electron and 43% of the atoms' spin on one N and one S, it has 2 Cd at 2.28 Å and 2 Bi at 2.28 Å, where S had 2 Cd at 2.61 to 2.67 Å and 2 Bi at 2.72 Å, and lies 0.4 Å off the site, and one Cd atom has moved 0.8 Å towards the defect's site. At a charge of +1, it has 2 Cd at 2.27 Å and 2 Bi at 2.28 Å, where S had 2 Cd at 2.61 to 2.67 Å and 2 Bi at 2.72 Å, and lies 0.4 Å off the site, and one Cd atom has moved 0.8 Å towards the defect's site.", "The following capture's numbers are only for information, and aren't settled, since its level may in truth be shallow. At a charge of 0 the defect can capture an electron from the conduction-band bottom, which frees 2.25 eV. The atoms then move, by 1.9 amu^½ Å in mass-weighted distance, and give 0.26 eV to phonons, so the emission peaks at 2.00 eV. Of that relaxation, 0.16 eV is the correction for the cell's size, mostly for the ions' polarisation beyond it. The motion and its forces are only those within the cell. By the forces that set off that motion, the phonons' mean energy is 25 meV, and so the Huang–Rhys factor is 10. That makes the band 0.19 eV wide at half its height in the cold, and 0.28 eV at 300 K. The two states' parabolas cross 3.8 eV up, which is the classical barrier to capture without light. Any error in HSE06's gap passes into these energies.", "The energy at a charge of +1 turns on whether one of its orbitals shifts with a band edge from r²SCAN to HSE06, so neither that nor its levels are settled. Whether a charge more positive than 0 is stable isn't known, since that turns on an energy that this method can't give.", "These numbers aren't settled, and are only for information. With the Fermi level at the valence-band top, the formation energy came out at 3.66 eV at a charge of +1. Counted from the valence-band top, the runs put the level (+1/0) at 0.03 eV.", "The depth of the level (0/−1) is nearly all the valence-band top's move to HSE06's and the size correction, so it may in truth be shallow. Only the nearest neighbours are listed, so longer bonds may be left out. In such a compound of Bi, HSE06's gap may be too wide as well as too narrow, and the levels' depths err with it. The edges' error also passes into the formation energies of charged states, and of those with a shallow or localised carrier."]}, "run_times": {"this_property": ["Our DFT code, r²SCAN single point, 2 runs (10 atoms): 8 s (40 k-points) and 15 s (162 k-points) on 4 vCPUs (AMD EPYC).", "Our DFT code, HSE06 single point with band energies (10 atoms, 48 k-points, bands at 1 k-point): 42 s on 16 vCPUs (AMD EPYC).", "Our DFT code, r²SCAN single point with band energies (10 atoms, 96 k-points, bands at 4 k-points): 19 s on 4 vCPUs (Intel Xeon).", "Our DFT code, r²SCAN DFPT Γ-point phonons, permittivity and Born charges with their ground state (10 atoms, 60 k-points, further k-points of its own for the field's response): 53 s on 16 vCPUs (AMD EPYC).", "pydefect, finite-size charge corrections, 20 runs: 2 to 5 s each on 4 vCPUs, summing to 54 s.", "Its runs, timed or not, include those on the perfect crystal, and any on an element, but not those behind its hull of competing phases."]}}